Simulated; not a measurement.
{"formula": "TlBr", "space_group": "Pm-3m", "property": "the optical frequencies, with the atoms that move in each", "method": {"name": "lattice dynamics at Γ, starting from the crystal as relaxed in HSEsol", "program": "our DFT code", "run_in": "HSEsol", "as_run": ["Our DFT code calculated the vibrations at Γ by perturbation theory in HSEsol, for the relaxed crystal."], "in_general": "The harmonic frequencies at the zone centre of the primitive cell are calculated in the ground state's own method and magnetic order, for a metal or an insulator. They leave out the longitudinal shift, anharmonicity and the rest of the zone, so they can't show that a crystal is stable. Against 15 or more crystals' measurements, r²SCAN's and HSE06's highest frequency was typically 2 or 3% off, more if soft. Our DFT code gives the force constants, or VASP the forces on displaced atoms, from which our own scripts take them. The scripts impose the crystal's symmetry and the acoustic sum rule, and find the modes."}, "notes": ["Our DFT code calculated the vibrations at Γ by perturbation theory in HSEsol, for the relaxed crystal."], "structure": {"cell": {"a": 3.932}, "sites": [["Tl", "1a", 0, 0, 0], ["Br", "1b", 0.5, 0.5, 0.5]], "relaxed_in": "HSEsol", "starting_structure": "a measured one from the Crystallography Open Database"}, "values": {"lowest_optical_vibration_at_Γ_in_cm⁻¹": 36, "highest_vibration_at_Γ_without_the_longitudinal_shift_in_cm⁻¹": 36}, "notes_on_the_results": {"notes": ["Optical vibrations at Γ in cm⁻¹: 36 (×3). Its kinetic energy is 72% Br and 28% Tl. In a polar crystal these are the transverse frequencies.", "Each element's frequency in cm⁻¹, if one of its atoms moved in every primitive cell, all in step, with the other atoms held, as a root mean square over sites and directions: Tl 19 and Br 30. That leaves out the forces between an atom and its own copies, the nearest 3.9 Å away, so an atom that moved alone could be far faster. The root mean square of all the frequencies at Γ, with the three acoustic ones as zero, is 25 cm⁻¹."]}, "run_times": {"this_calculation": ["Our DFT code, HSEsol DFPT Γ-point phonons with their ground state (2 atoms, 256 k-points): 23 s on 16 vCPUs (Intel Xeon)."]}}